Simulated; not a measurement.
{"formula": "VNiRuGa", "space_group": "I-4m2", "property": "electric field gradients and quadrupole couplings", "method": {"name": "r²SCAN", "program": "our DFT code", "known_error": "In our tests on 74 crystals, 83 quadrupole couplings of various elements lay typically 10% from the measured ones, and within 25% four times in five, though small ones can be far off."}, "notes": ["The gradients are for atoms at rest. Vzz is the tensor's principal value of largest size. A coupling is the size of eQVzz/h, for the isotope's tabulated quadrupole moment Q (Stone, IAEA, INDC(NDS)-0833, 2021).", "The gradient at Ni is less sure than the known error says. In our repeats of gradients over 0.3 × 10²¹ V/m² that passed our other checks, our DFT code's and VASP's sizes differed by over a quarter at 17 of 48 sites of Ni and 12 of 44 of Ir, against 4% of all others."], "caution": "Some of these results are doubtful; see the notes after them.", "values": {"sites": {"V": {"Vzz_1e21_V_per_m2": -0.21, "asymmetry": 0.0, "isotope": "51V", "quadrupole_coupling_size_MHz": 0.263, "highest_NQR_line_MHz": 0.056}, "Ni": {"Vzz_1e21_V_per_m2": -2.77, "asymmetry": 0.0, "isotope": "61Ni", "quadrupole_coupling_size_MHz": 10.8, "highest_NQR_line_MHz": 5.42}, "Ru": {"Vzz_1e21_V_per_m2": -0.88, "asymmetry": 0.0, "isotope": "101Ru", "quadrupole_coupling_size_MHz": 9.77, "highest_NQR_line_MHz": 2.93}, "Ga": {"Vzz_1e21_V_per_m2": 1.73, "asymmetry": 0.0, "Vzz_axis": "along c", "isotope": "69Ga", "quadrupole_coupling_size_MHz": 7.14, "highest_NQR_line_MHz": 3.57}}}, "structure": {"cell": {"a": 3.832, "c": 6.902}, "sites": [["V", "2a", 0, 0, 0], ["Ni", "2c", 0, 0.5, 0.25], ["Ru", "2d", 0, 0.5, 0.75], ["Ga", "2b", 0, 0, 0.5]], "relaxed_in": "r²SCAN", "starting_structure": "a calculated one from the Alexandria database"}, "ground_state": {"method": "r²SCAN", "program": "our DFT code", "energy_above_hull_meV_per_atom": 59, "magnetic_order": "none"}, "notes_on_the_results": {"notes": ["By Löwdin's projections, Ga's p orbital along the axis of Vzz holds 0.90 electrons, and the two across it 0.90 each on average. These counts move charge from anions to cations, so they compare only between sites with like neighbours, and to about 0.03 electron. In our tests an imbalance of under 0.2 electron followed the gradient poorly.", "At V, Ni and Ru, a coarser mesh of k-points may change the gradient by up to a quarter, or by 0.04 × 10²¹ V/m² where it is small."]}, "run_times": {"this_property": ["Our DFT code, r²SCAN single point with electric field gradients (4 atoms, 21,296 k-points): 30 s on 16 vCPUs (AMD EPYC).", "Our DFT code, r²SCAN single point with electric field gradients (4 atoms, 7,776 k-points): 54 s on 4 vCPUs (AMD EPYC).", "Our DFT code, r²SCAN single point (4 atoms, 4,500 k-points): 32 s on 4 vCPUs (AMD EPYC).", "Together these used 14 vCPU-minutes."]}}